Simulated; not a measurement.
{"formula": "CsCdPO4", "space_group": "P2_1", "property": "Raman spectrum", "method": {"name": "harmonic modes at Γ, from force constants, Born charges and Raman tensors by perturbation theory in r²SCAN, with Placzek's formula for a powder's areas at 532 nm and 300 K, off resonance", "program": "The DFT code, with our own scripts for the modes, their symmetries and their areas", "known_error": "In our tests on 40 insulators, half of 110 measured Raman lines were met within 1.4%, and nine in ten within 7%; the line of largest area was the one that is measured strongest in 8 of 10 crystals (whose spectra we took from memory), and no efficiency was set against a measured one."}, "notes": ["Strongest means of largest area. Widths aren't calculated, and a narrow line may stand taller.", "Only a few kinds of bond are examined in naming a mode's motion, so it may also stretch others.", "Stability away from Γ wasn't calculated.", "The remaining notes are on the crystal's structure and ground state.", "The gap in r²SCAN is typically 20 to 30% too narrow, by our tests."], "caution": "Some of these results are doubtful; see the notes after them.", "structure": {"cell": {"a": 9.136, "b": 5.669, "c": 9.546, "beta": 90.18}, "sites": [["Cs", "2a", 0.1807, 0, 0.4847], ["Cs", "2a", 0.3219, 0.9569, 0.9844], ["Cd", "2a", 0.0949, 0.4502, 0.1628], ["Cd", "2a", 0.4272, 0.5101, 0.6584], ["P", "2a", 0.1019, 0.4498, 0.8109], ["P", "2a", 0.4159, 0.4709, 0.3068], ["O", "2a", 0.0486, 0.0736, 0.1833], ["O", "2a", 0.079, 0.1863, 0.774], ["O", "2a", 0.1826, 0.4722, 0.9528], ["O", "2a", 0.1954, 0.5659, 0.6951], ["O", "2a", 0.2512, 0.5163, 0.3322], ["O", "2a", 0.4375, 0.2558, 0.2095], ["O", "2a", 0.4887, 0.6892, 0.2418], ["O", "2a", 0.4911, 0.3994, 0.4472]], "relaxed_in": "r²SCAN", "starting_structure": "a measured one from the Crystallography Open Database"}, "values": {"lines_allowed_by_symmetry": 81, "strongest_line_cm-1": 277, "strongest_line_percent_of_area": 26, "strongest_line_efficiency_1e-9_per_cm_per_sr": 48, "total_efficiency_1e-9_per_cm_per_sr": 180, "lines": [{"frequency_cm-1": 38, "symmetry": "A", "area_percent_of_strongest": null, "kinetic_energy_and_motion": "Cs 68%, O 18%"}, {"frequency_cm-1": 41, "symmetry": "B", "area_percent_of_strongest": null, "kinetic_energy_and_motion": "Cd 37%, Cs 37%, O 23%"}, {"frequency_cm-1": 43, "symmetry": "A", "area_percent_of_strongest": null, "kinetic_energy_and_motion": "Cd 38%, Cs 36%, O 20%"}, {"frequency_cm-1": 46, "symmetry": "A", "area_percent_of_strongest": null, "kinetic_energy_and_motion": "Cs 68%, Cd 18%"}, {"frequency_cm-1": 47, "symmetry": "B", "area_percent_of_strongest": null, "kinetic_energy_and_motion": "Cs 88%"}, {"frequency_cm-1": 51, "symmetry": "A", "area_percent_of_strongest": 3, "kinetic_energy_and_motion": "Cs 36%, Cd 31%, O 25%"}, {"frequency_cm-1": 52, "symmetry": "B", "area_percent_of_strongest": 4, "kinetic_energy_and_motion": "Cs 61%, Cd 24%"}, {"frequency_cm-1": 57, "symmetry": "B", "area_percent_of_strongest": 7, "kinetic_energy_and_motion": "Cd 45%, Cs 32%, O 16%"}, {"frequency_cm-1": 58, "symmetry": "A", "area_percent_of_strongest": 2, "kinetic_energy_and_motion": "Cs 67%, Cd 18%"}, {"frequency_cm-1": 61, "symmetry": "B", "area_percent_of_strongest": 2, "kinetic_energy_and_motion": "Cs 68%, Cd 19%"}, {"frequency_cm-1": 61, "symmetry": "A", "area_percent_of_strongest": 5, "kinetic_energy_and_motion": "Cs 62%, Cd 21%, O 15%"}, {"frequency_cm-1": 64, "symmetry": "A", "area_percent_of_strongest": 3, "kinetic_energy_and_motion": "Cs 57%, Cd 27%"}, {"frequency_cm-1": 67, "symmetry": "A", "area_percent_of_strongest": 13, "kinetic_energy_and_motion": "Cd 56%, O 22%, Cs 16%"}, {"frequency_cm-1": 71, "symmetry": "B", "area_percent_of_strongest": "<1", "kinetic_energy_and_motion": "Cd 42%, Cs 38%"}, {"frequency_cm-1": 73, "symmetry": "B", "area_percent_of_strongest": 1, "kinetic_energy_and_motion": "Cs 45%, Cd 39%"}, {"frequency_cm-1": 78, "symmetry": "A", "area_percent_of_strongest": 3, "kinetic_energy_and_motion": "Cs 55%, Cd 31%"}, {"frequency_cm-1": 80, "symmetry": "B", "area_percent_of_strongest": 1, "kinetic_energy_and_motion": "Cs 50%, Cd 32%"}, {"frequency_cm-1": 84, "symmetry": "B", "area_percent_of_strongest": 2, "kinetic_energy_and_motion": "Cd 51%, O 26%, Cs 19%"}, {"frequency_cm-1": 87, "symmetry": "A", "area_percent_of_strongest": 7, "kinetic_energy_and_motion": "Cd 41%, O 31%, Cs 23%"}, {"frequency_cm-1": 93, "symmetry": "B", "area_percent_of_strongest": 3, "kinetic_energy_and_motion": "O 40%, Cs 36%, Cd 24%"}, {"frequency_cm-1": 95, "symmetry": "A", "area_percent_of_strongest": 4, "kinetic_energy_and_motion": "Cd 51%, Cs 24%, O 23%"}, {"frequency_cm-1": 100, "symmetry": "A", "area_percent_of_strongest": 4, "kinetic_energy_and_motion": "O 62%, Cs 19%, Cd 19%; turns PO₄ groups"}, {"frequency_cm-1": 103, "symmetry": "B", "area_percent_of_strongest": 4, "kinetic_energy_and_motion": "O 53%, Cs 26%"}, {"frequency_cm-1": 109, "symmetry": "A", "area_percent_of_strongest": 7, "kinetic_energy_and_motion": "O 65%"}, {"frequency_cm-1": 113, "symmetry": "B", "area_percent_of_strongest": 4, "kinetic_energy_and_motion": "O 69%"}, {"frequency_cm-1": 123, "symmetry": "A", "area_percent_of_strongest": 2, "kinetic_energy_and_motion": "O 66%, P 17%"}, {"frequency_cm-1": 136, "symmetry": "B", "area_percent_of_strongest": 3, "kinetic_energy_and_motion": "O 74%"}, {"frequency_cm-1": 138, "symmetry": "A", "area_percent_of_strongest": 4, "kinetic_energy_and_motion": "O 78%; turns PO₄ groups"}, {"frequency_cm-1": 157, "symmetry": "B", "area_percent_of_strongest": 3, "kinetic_energy_and_motion": "O 60%, P 20%, Cd 19%; shifts PO₄ groups"}, {"frequency_cm-1": 163, "symmetry": "A", "area_percent_of_strongest": 5, "kinetic_energy_and_motion": "O 52%, Cd 34%"}, {"frequency_cm-1": 184, "symmetry": "B", "area_percent_of_strongest": "<1", "kinetic_energy_and_motion": "O 65%, Cd 23%"}, {"frequency_cm-1": 187, "symmetry": "B", "area_percent_of_strongest": "<1", "kinetic_energy_and_motion": "O 62%, Cd 22%, P 15%"}, {"frequency_cm-1": 192, "symmetry": "A", "area_percent_of_strongest": "<1", "kinetic_energy_and_motion": "O 50%, Cd 37%"}, {"frequency_cm-1": 217, "symmetry": "A", "area_percent_of_strongest": "<1", "kinetic_energy_and_motion": "O 63%, Cd 20%, P 17%"}, {"frequency_cm-1": 220, "symmetry": "B", "area_percent_of_strongest": "<1", "kinetic_energy_and_motion": "O 63%, Cd 22%"}, {"frequency_cm-1": 227, "symmetry": "A", "area_percent_of_strongest": "<1", "kinetic_energy_and_motion": "O 60%, Cd 24%, P 16%"}, {"frequency_cm-1": 235, "symmetry": "B", "area_percent_of_strongest": "<1", "kinetic_energy_and_motion": "O 58%, Cd 22%, P 20%"}, {"frequency_cm-1": 237, "symmetry": "B", "area_percent_of_strongest": "<1", "kinetic_energy_and_motion": "O 64%, Cd 19%, P 17%"}, {"frequency_cm-1": 238, "symmetry": "A", "area_percent_of_strongest": 5, "kinetic_energy_and_motion": "O 70%, P 16%"}, {"frequency_cm-1": 245, "symmetry": "B", "area_percent_of_strongest": 1, "kinetic_energy_and_motion": "O 79%"}, {"frequency_cm-1": 257, "symmetry": "A", "area_percent_of_strongest": 9, "kinetic_energy_and_motion": "O 60%, P 24%, Cd 16%; shifts PO₄ groups"}, {"frequency_cm-1": 267, "symmetry": "A", "area_percent_of_strongest": 10, "kinetic_energy_and_motion": "O 77%, Cd 20%; turns PO₄ groups"}, {"frequency_cm-1": 277, "symmetry": "A", "area_percent_of_strongest": 100, "kinetic_energy_and_motion": "O 90%; turns PO₄ groups"}, {"frequency_cm-1": 278, "symmetry": "B", "area_percent_of_strongest": 9, "kinetic_energy_and_motion": "O 72%, Cd 21%; turns PO₄ groups"}, {"frequency_cm-1": 307, "symmetry": "B", "area_percent_of_strongest": 3, "kinetic_energy_and_motion": "O 83%, Cd 16%; turns PO₄ groups"}, {"frequency_cm-1": 402, "symmetry": "A", "area_percent_of_strongest": 2, "kinetic_energy_and_motion": "O 97%; bends PO₄ groups"}, {"frequency_cm-1": 409, "symmetry": "B", "area_percent_of_strongest": 3, "kinetic_energy_and_motion": "O 97%; bends PO₄ groups"}, {"frequency_cm-1": 415, "symmetry": "A", "area_percent_of_strongest": "<1", "kinetic_energy_and_motion": "O 96%; bends PO₄ groups"}, {"frequency_cm-1": 428, "symmetry": "A", "area_percent_of_strongest": 19, "kinetic_energy_and_motion": "O 97%; bends PO₄ groups"}, {"frequency_cm-1": 430, "symmetry": "B", "area_percent_of_strongest": "<1", "kinetic_energy_and_motion": "O 94%; bends PO₄ groups"}, {"frequency_cm-1": 436, "symmetry": "B", "area_percent_of_strongest": "<1", "kinetic_energy_and_motion": "O 97%; bends PO₄ groups"}, {"frequency_cm-1": 447, "symmetry": "B", "area_percent_of_strongest": "<1", "kinetic_energy_and_motion": "O 97%; bends PO₄ groups"}, {"frequency_cm-1": 452, "symmetry": "A", "area_percent_of_strongest": 6, "kinetic_energy_and_motion": "O 97%; bends PO₄ groups"}, {"frequency_cm-1": 529, "symmetry": "A", "area_percent_of_strongest": "<1", "kinetic_energy_and_motion": "O 73%, P 26%; bends PO₄ groups"}, {"frequency_cm-1": 533, "symmetry": "B", "area_percent_of_strongest": "<1", "kinetic_energy_and_motion": "O 75%, P 25%; bends PO₄ groups"}, {"frequency_cm-1": 548, "symmetry": "B", "area_percent_of_strongest": "<1", "kinetic_energy_and_motion": "O 71%, P 28%; bends PO₄ groups"}, {"frequency_cm-1": 554, "symmetry": "A", "area_percent_of_strongest": 5, "kinetic_energy_and_motion": "O 71%, P 27%; bends PO₄ groups"}, {"frequency_cm-1": 561, "symmetry": "B", "area_percent_of_strongest": "<1", "kinetic_energy_and_motion": "O 74%, P 25%; bends PO₄ groups"}, {"frequency_cm-1": 562, "symmetry": "A", "area_percent_of_strongest": 5, "kinetic_energy_and_motion": "O 75%, P 24%; bends PO₄ groups"}, {"frequency_cm-1": 578, "symmetry": "A", "area_percent_of_strongest": 1, "kinetic_energy_and_motion": "O 78%, P 21%; bends PO₄ groups"}, {"frequency_cm-1": 582, "symmetry": "B", "area_percent_of_strongest": "<1", "kinetic_energy_and_motion": "O 79%, P 20%; bends PO₄ groups"}, {"frequency_cm-1": 586, "symmetry": "B", "area_percent_of_strongest": "<1", "kinetic_energy_and_motion": "O 76%, P 23%; bends PO₄ groups"}, {"frequency_cm-1": 586, "symmetry": "A", "area_percent_of_strongest": "<1", "kinetic_energy_and_motion": "O 78%, P 21%; bends PO₄ groups"}, {"frequency_cm-1": 597, "symmetry": "B", "area_percent_of_strongest": "<1", "kinetic_energy_and_motion": "O 78%, P 21%; bends PO₄ groups"}, {"frequency_cm-1": 598, "symmetry": "A", "area_percent_of_strongest": "<1", "kinetic_energy_and_motion": "O 80%, P 18%; bends PO₄ groups"}, {"frequency_cm-1": 935, "symmetry": "A", "area_percent_of_strongest": 28, "kinetic_energy_and_motion": "O 98%; stretches P–O symmetrically"}, {"frequency_cm-1": 936, "symmetry": "B", "area_percent_of_strongest": "<1", "kinetic_energy_and_motion": "O 99%; stretches P–O symmetrically"}, {"frequency_cm-1": 945, "symmetry": "B", "area_percent_of_strongest": "<1", "kinetic_energy_and_motion": "O 100%; stretches P–O symmetrically"}, {"frequency_cm-1": 946, "symmetry": "A", "area_percent_of_strongest": 38, "kinetic_energy_and_motion": "O 100%; stretches P–O symmetrically"}, {"frequency_cm-1": 976, "symmetry": "B", "area_percent_of_strongest": "<1", "kinetic_energy_and_motion": "O 59%, P 41%; stretches P–O antisymmetrically"}, {"frequency_cm-1": 992, "symmetry": "A", "area_percent_of_strongest": 3, "kinetic_energy_and_motion": "O 58%, P 42%; stretches P–O antisymmetrically"}, {"frequency_cm-1": 995, "symmetry": "A", "area_percent_of_strongest": 5, "kinetic_energy_and_motion": "O 59%, P 41%; stretches P–O antisymmetrically"}, {"frequency_cm-1": 995, "symmetry": "B", "area_percent_of_strongest": 1, "kinetic_energy_and_motion": "O 58%, P 42%; stretches P–O antisymmetrically"}, {"frequency_cm-1": 1002, "symmetry": "A", "area_percent_of_strongest": 2, "kinetic_energy_and_motion": "O 58%, P 42%; stretches P–O antisymmetrically"}, {"frequency_cm-1": 1006, "symmetry": "B", "area_percent_of_strongest": 2, "kinetic_energy_and_motion": "O 58%, P 42%; stretches P–O antisymmetrically"}, {"frequency_cm-1": 1018, "symmetry": "A", "area_percent_of_strongest": 3, "kinetic_energy_and_motion": "O 56%, P 43%; stretches P–O antisymmetrically"}, {"frequency_cm-1": 1019, "symmetry": "B", "area_percent_of_strongest": 2, "kinetic_energy_and_motion": "O 56%, P 44%; stretches P–O antisymmetrically"}, {"frequency_cm-1": 1033, "symmetry": "A", "area_percent_of_strongest": 4, "kinetic_energy_and_motion": "O 57%, P 42%; stretches P–O antisymmetrically"}, {"frequency_cm-1": 1044, "symmetry": "B", "area_percent_of_strongest": 2, "kinetic_energy_and_motion": "O 59%, P 41%; stretches P–O antisymmetrically"}, {"frequency_cm-1": 1058, "symmetry": "A", "area_percent_of_strongest": 4, "kinetic_energy_and_motion": "O 58%, P 42%; stretches P–O antisymmetrically"}, {"frequency_cm-1": 1077, "symmetry": "B", "area_percent_of_strongest": "<1", "kinetic_energy_and_motion": "O 58%, P 42%; stretches P–O antisymmetrically"}], "optical_modes_by_where_symmetry_allows_them": {"Raman and infrared": "41A + 40B"}, "mean_electronic_permittivity": 2.72}, "ground_state": {"method": "r²SCAN", "program": "dft", "energy_above_hull_meV_per_atom": 0, "magnetic_order": "none"}, "notes_on_the_results": {"notes": ["Its lines under 50 cm⁻¹ aren't counted among the strongest, in the shares or in the efficiencies. They lie close to the laser's own line, and their areas go nearly as the inverse square of an unsure frequency. As calculated, and in percent of the strongest line above 50 cm⁻¹, those areas are 1 at 38, 5 at 41, 25 at 43, 2 at 46 and 1 at 47 cm⁻¹.", "In the vibration at 277 cm⁻¹, with the largest move of an atom taken as 0.1 Å, the first-order changes of length include −0.03 to +0.06 Å for Cd–O (2.16 to 2.54 Å long, and changing most at 2.16) and −0.08 to +0.01 Å for Cs–O (2.93 to 3.33 Å long, and changing most at 3.18).", "For the three strongest lines above 50 cm⁻¹, the sites with at least 15% of the kinetic energy are: O2 (28%), O4 (23%) and O1 (16%) in the A line at 277 cm⁻¹; O2 (29%), O3 (24%), O4 (24%) and O1 (20%) in the A line at 946 cm⁻¹; O8 (33%), O5 (27%), O6 (21%) and O7 (16%) in the A line at 935 cm⁻¹. An element's sites are numbered in the structure's order.", "Polar modes are given at their transverse frequencies, with only the Raman area that is scattered within about 15 cm⁻¹ of those. Their longitudinal and oblique waves scatter at other frequencies, up to 1091 cm⁻¹, and are left out of the lines, the total and the shares."]}, "run_times": {"this_property": ["r²SCAN DFPT Γ-point phonons, permittivity and Born charges with their ground state (28 atoms, 24 k-points, further k-points of its own for the field's response): 3.0 min on 16 vCPUs (Intel Xeon).", "r²SCAN DFPT Raman tensors and χ⁽²⁾ with their ground state (28 atoms, 12 k-points, 36-point k-mesh for the density and further k-points of its own for the field's response): 5.0 min on 16 vCPUs (Intel Xeon).", "Together these used 2.1 vCPU-hours."]}}